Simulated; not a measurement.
{"formula": "B2O3", "space_group": "Cmc2_1", "property": "point defect", "of": {"defect": "B vacancy"}, "method": {"name": "r²SCAN supercell at one k-point, searched from several starting structures in PBEsol, corrected for its size, and set against HSE06's band edges", "program": "VASP 6.6.1, with our DFT code for the band edges and the permittivity, and pydefect 0.10.1 for the correction"}, "notes": ["Charges from +3 to −3 were calculated, in a supercell of 120 atoms whose images lie 10.0 Å apart. There, at one mean-value k-point, away from Γ, VASP relaxed 61 defect structures with PBEsol, and then, with r²SCAN, the best at each charge that the defect held. A relaxation stops, often at its first step in the second functional, once it is predicted to gain under 4 meV more in the first or 8 meV in the second, and that gain is counted. One that runs out of steps may have up to 50 meV left. The size correction (after Kumagai and Oba) uses a static permittivity of 6.1 to 6.3 by axis.", "At a charge of −1 or above, the vacancy's holes can bond the anions around it in many ways. So further starting structures brought those anions together, or moved one towards the empty site. The most promising new structures, if any, were also relaxed in r²SCAN, and count where it finds them clearly lower. A still lower one isn't ruled out.", "The remaining notes are on the crystal's structure and ground state.", "The measured crystal that matches it was made under high pressure, and may be only metastable at normal pressure.", "A real form can lie above another if it is made at high pressure or temperature. DFT can also misrank two forms, as r²SCAN puts rutile above anatase, and hcp Co above bcc.", "The gap in r²SCAN is typically 20 to 30% too narrow, by our tests."], "caution": "Some of these results are doubtful; see the notes after them.", "values": {"host_band_gap_eV": 10.64, "stable_charges": [2, 1, 0, -1, -2, -3], "transition_levels": [{"charges": "+2/+1", "above_valence_band_eV": 0.89, "below_conduction_band_eV": 9.74}, {"charges": "+1/0", "above_valence_band_eV": 1.55, "below_conduction_band_eV": 9.09}, {"charges": "0/-1", "above_valence_band_eV": 2.1, "below_conduction_band_eV": 8.54}, {"charges": "-1/-2", "above_valence_band_eV": 2.6, "below_conduction_band_eV": 8.04}, {"charges": "-2/-3", "above_valence_band_eV": 4.93, "below_conduction_band_eV": 5.7}], "formation_energy_with_fermi_level_at_valence_band_top_eV": {"+3": 3.96, "+2": 3.56, "+1": 4.45, "0": 6.0, "-1": 8.1, "-2": 10.7, "-3": 15.63}, "formation_energy_with_fermi_level_in_mid_gap_eV": -0.32, "growth_for_these_energies": {"favours_the_defect": "most", "chemical_potentials_from_elements_at_0_K_eV": {"B": -4.68}, "in_equilibrium_with": ["O₂ gas at 1000 K and 1 bar"]}, "opposite_growth": {"chemical_potentials_from_elements_at_0_K_eV": {"B": -0.2}, "in_equilibrium_with": ["solid B₆O from the Materials Project"], "adds_to_formation_energy_eV": 4.49}, "unpaired_electrons": {"+2": 1, "+1": 0, "0": 1, "-1": 2, "-2": 1, "-3": 0}, "capture_of_a_carrier": {"charge_before": -2, "captures": "electron", "zero_phonon_line_eV": 5.7, "relaxation_energy_eV": 1.56, "mean_phonon_energy_meV": 128, "huang_rhys_factor": 12.2, "classical_barrier_to_nonradiative_capture_eV": 2.76, "emission_peak_if_radiative_eV": 4.15, "emission_width_at_300_K_eV": 1.06}}, "structure": {"cell": {"a": 7.809, "b": 4.617, "c": 4.132}, "sites": [["B", "8b", 0.1651, 0.1591, 0], ["O", "4a", 0, 0.2453, 0.9325], ["O", "8b", 0.2091, 0.1304, 0.3505]], "relaxed_in": "r²SCAN", "starting_structure": "a measured one from the Crystallography Open Database"}, "ground_state": {"method": "r²SCAN", "program": "our DFT code", "energy_above_hull_meV_per_atom": 11, "magnetic_order": "none"}, "notes_on_the_results": {"notes": ["Aligned by the mean electrostatic potential, HSE06's valence-band top lies 0.94 eV below r²SCAN's, and its conduction-band bottom 0.34 eV above r²SCAN's, whose gap is 9.35 eV with the supercell's settings. Unless it is said below, a deep level stays put while those edges move, so its depth changes by that edge's shift.", "At a charge of −3, its 4 nearest O (at first 1.38 to 1.51 Å away) move about 0.2 Å outwards. At a charge of −2, with one unpaired electron and 80% of the atoms' spin on one O, its 4 nearest O (at first 1.38 to 1.51 Å away) move about 0.15 Å outwards. At a charge of −1, with two unpaired electrons and 59% of the atoms' spin on two O, its 4 nearest O (at first 1.38 to 1.51 Å away) move about 0.15 Å outwards. At a charge of 0, with one unpaired electron and 72% of the atoms' spin on one O, one O atom nearby moves 1.2 Å, and then has 1 O at 1.35 Å. At a charge of +1, one O atom nearby moves 1.2 Å, into the empty site, and then has 2 O at 1.42 to 1.51 Å.", "At a charge of +3 it or the atoms near it can rearrange, but the best such structure that was found misses being stable by 0.40 eV where it comes nearest: one O atom nearby moves 1.4 Å, and then has 1 O at 1.19 Å, while one other O atom moves 0.8 Å towards the site.", "At a charge of −2 the defect can capture an electron from the conduction-band bottom, which frees 5.70 eV. The atoms then move, by 1.3 amu^½ Å in mass-weighted distance, and give 1.56 eV to phonons, so the emission peaks at 4.15 eV. Of that relaxation, 0.42 eV is the correction for the cell's size, mostly for the ions' polarisation beyond it. The motion and its forces are only those within the cell. By the forces that set off that motion, the phonons' mean energy is 128 meV, and so the Huang–Rhys factor is 12. That makes the band 1.05 eV wide at half its height in the cold, and 1.06 eV at 300 K. The two states' parabolas cross 2.8 eV up, which is the classical barrier to capture without light. Any error in HSE06's gap passes into these energies. Stiff modes rule the phonons' mean energy, so the Huang–Rhys factor is a lower bound. The electron is taken from its band's edge, though by this method it first traps itself in this crystal, by 2.28 eV, which would lower the zero-phonon line by as much. In our tests in GaN, this method's emission peaks were 0.15 to 0.9 eV too low.", "O₂ is taken as no richer than at 1000 K and 1 bar, and all else is at 0 K. With the Fermi level less than 5.43 eV below the conduction-band bottom its energy is below zero, so it would form until it had pushed the Fermi level back.", "The size correction reaches 3.2 eV, so the energy at a charge of +3 and −3 is less sure. The level (+2/+1) lies inside r²SCAN's own valence band, and would leave the gap if it moved with that edge to HSE06's. By this method, the last hole at a charge of +2 is bound hardly more deeply, if at all, than one that traps itself in the perfect crystal, which gains 1.02 eV with its self-interaction avoided. So it may belong or pass to the host, and that charge may not be stable. Its structure at a charge of +2 isn't described here, and may differ by bonds that are broken or made. Each charge's spin was chosen at a k-point that splits degenerate levels, and in PBEsol unless another came close there, so a higher one may be the true one. Only the nearest neighbours are listed, so longer bonds may be left out. HSE06 often makes so wide a gap too narrow, by a few tenths of an eV or, in the widest, by over 2 eV, so levels may lie further from one edge or both than is given, and one just inside the true gap may be missed. The edges' error also passes into the formation energies of charged states, and of those with a shallow or localised carrier.", "The remaining notes are on the crystal's structure and ground state.", "The crystal lies 11 meV per atom above another structure of this formula, a measured one (COD 1510796) in space group P3_121."], "on_the_method": {"known_error": "This sort of defect wasn't checked systematically, but donors' levels deeper than 0.1 eV were 0.4 eV from measured ones on average, and anion vacancies' 0.6 eV; formation energies were 0.5 eV off for Schottky and Frenkel pairs, nearly all in halides, and a like calculation of neutral oxygen vacancies was 0.8 eV off."}}, "run_times": {"this_property": ["Our DFT code, r²SCAN single point (10 atoms, 120 k-points): 6 s on 4 vCPUs (AMD EPYC).", "Our DFT code, HSE06 single point with band energies (10 atoms, 64 k-points, bands at 4 k-points): 16 s on 16 vCPUs (AMD EPYC).", "Our DFT code, r²SCAN single point with band energies (10 atoms, 7×7×7 k-mesh, bands at 4 k-points): 8 s on 4 vCPUs (AMD EPYC).", "Our DFT code, r²SCAN DFPT Γ-point phonons, permittivity and Born charges with their ground state (10 atoms, 120 k-points, further k-points of its own for the field's response): 11 s on 16 vCPUs (AMD EPYC).", "pydefect, finite-size charge corrections, 68 runs: 2 to 4 s each on 4 vCPUs, summing to 3.1 min.", "Its runs, timed or not, include those on the perfect crystal, and any on an element, but not those behind its hull of competing phases."]}}